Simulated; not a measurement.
{"formula": "K2Zn2SbAs", "space_group": "P-6m2", "property": "refractive index and optical absorption", "method": {"name": "r²SCAN+rVV10 by independent particles, moved to HSE06's gap, without excitons, local fields, phonons or spin–orbit coupling", "program": "dft"}, "caution": "Some of these results are doubtful; see the notes after them.", "structure": {"cell": {"a": 4.369, "c": 10.223}, "sites": [["K", "2g", 0, 0, 0.2417], ["Zn", "1c", "1/3", "2/3", 0], ["Zn", "1f", "2/3", "1/3", 0.5], ["Sb", "1d", "1/3", "2/3", 0.5], ["As", "1e", "2/3", "1/3", 0]], "relaxed_in": "r²SCAN+rVV10", "starting_structure": "a calculated one from the Open Quantum Materials Database"}, "values": {"refractive_index_at_589_nm": null, "onset_of_direct_absorption_at_1_per_μm_eV": null}, "ground_state": {"method": "r²SCAN+rVV10", "program": "dft", "energy_above_hull_meV_per_atom": 28, "magnetic_order": "none"}, "notes_on_the_results": {"notes": ["The unshifted direct gap is under 0.15 eV. The dipoles grow as one over that gap, and a shift doesn't shrink them, so the absorption near the edge can be far too high. So none of the figures in these notes is given as a value.", "Optical spectrum by independent particles, in the DFT code with r²SCAN+rVV10, without excitons, local fields, phonons or spin–orbit coupling. Every transition is moved up by 0.37 eV, which makes the least direct gap 0.42 eV, as in HSE06. That is also its band gap.", "The transition across r²SCAN+rVV10's least direct gap, at Γ, is weak: its Kane energy 2|p|²/m is 0.24 eV, as a mean over polarisations (0.35 across c and 0.00 along c). That is summed over the 2 transitions within about 0.03 eV of the lowest. The first one at that point whose mean Kane energy is 1 eV or more lies 0.76 eV higher.", "Averaged over polarisations, absorption reaches 1 per μm (10⁴ cm⁻¹) at 0.42 eV, which is at the band gap of 0.42 eV, and 10 per μm at 2.08 eV. At 589 nm (2.10 eV) it is 11 per μm.", "Some polarisation reaches 1 per μm at 0.42 eV, but from 0.50 to 1.14 eV none does, and only at 2.59 eV do they all. So no spread is given. By axis, it is first reached at 0.42 eV across c and 2.59 eV along c. In between, the strongest absorption falls back to 0.11 per μm, at 1.07 eV.", "Up to 7 eV, the mean ε₂, smoothed by 0.1 eV, has peaks of 3.1 at 1.4 eV, 15 at 3.9 eV and 5.5 at 6.7 eV.", "With the ions held, the mean permittivity is 9.12 in the static limit, for a long-wave index of 3.02 and a birefringence of 1.085. At 589 nm the mean refractive index is 3.31 (3.66 across c and 2.49 along c), with a birefringence of 1.172. That photon's energy lies above the direct gap, so the index there is the real part of a complex one, and can change fast with the wavelength. The mean index rises by 0.5707 from 656 to 486 nm, for an Abbe number of 4.0, which doesn't count, since the crystal absorbs at or near those wavelengths.", "Sunlight (AM1.5G) offers 66.8 mA/cm² above the band gap of 0.42 eV, of which a film 500 nm thick on a mirror, with no reflection at its front, absorbs 46.5. With only the radiative loss of a perfect absorber with that gap, the film's efficiency would be 7.2%.", "The shift exceeds the gap that it corrects, so the strength of the absorption near the edge is uncertain. If p, d or f levels of Sb form a band edge, spin–orbit coupling mixes them, which can brighten a weak or forbidden transition, though not one that parity forbids, and can shrink the spread between polarisations.", "The remaining notes are on the crystal's structure and ground state.", "In r²SCAN+rVV10, a gap as narrow as this crystal's is often half the real one, or less."], "on_the_method": {"known_error": "Our tests don't cover a spectrum that fails its checks."}}, "run_times": {"this_property": ["HSE06 single point with band energies, 2 runs (6 atoms, 108 k-points): 18 s (bands at 1 k-point) and 49 s (bands at 3 k-points) on 16 vCPUs (Intel Xeon).", "r²SCAN+rVV10 single point with independent-particle optics (6 atoms, 500 k-points, 67 bands, k·p interpolation between the k-points): 61 s on 4 vCPUs (Intel Xeon).", "r²SCAN+rVV10 single point with independent-particle optics (6 atoms, 500 k-points, 1 k-point for the optics, 9 empty bands): 36 s on 4 vCPUs (Intel Xeon).", "Together these used 24 vCPU-minutes."]}}